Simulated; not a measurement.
{"formula": "ZrPdIn", "space_group": "P6_3/mmc", "property": "electric field gradients and quadrupole couplings", "method": {"name": "r²SCAN", "program": "our DFT code", "known_error": "In our tests on 74 crystals, 83 quadrupole couplings of various elements lay typically 10% from the measured ones, and within 25% four times in five, though small ones can be far off."}, "notes": ["The gradients are for atoms at rest. Vzz is the tensor's principal value of largest size. A coupling is the size of eQVzz/h, for the isotope's tabulated quadrupole moment Q (Stone, IAEA, INDC(NDS)-0833, 2021).", "Spin–orbit coupling is left out, which can move the gradients at and beside In. In our tests it moved some heavy elements' by next to nothing, and Bi's in Bi₂Se₃ by over half.", "The gradient at Pd is what is left of large parts that cancel. In our repeats of gradients over 0.3 × 10²¹ V/m² that passed our other checks, our DFT code's and VASP's sizes differed by over a quarter at 3 of 36 sites of Pd and 12 of 55 of Pt."], "caution": "Some of these results are doubtful; see the notes after them.", "values": {"sites": {"Zr": {"Vzz_1e21_V_per_m2": -0.57, "asymmetry": 0.0, "isotope": "91Zr", "quadrupole_coupling_size_MHz": 2.42, "highest_NQR_line_MHz": 0.727}, "Pd": {"Vzz_1e21_V_per_m2": 6.09, "asymmetry": 0.0, "isotope": "105Pd", "quadrupole_coupling_size_MHz": 97.1, "highest_NQR_line_MHz": 29.1}, "In": {"Vzz_1e21_V_per_m2": 12.7, "asymmetry": 0.0, "Vzz_axis": "along c (towards a neighbouring Pd)", "isotope": "115In", "quadrupole_coupling_size_MHz": 237, "highest_NQR_line_MHz": 39.6}}}, "structure": {"cell": {"a": 4.752, "c": 5.821}, "sites": [["Zr", "2a", 0, 0, 0], ["Pd", "2c", "1/3", "2/3", 0.25], ["In", "2d", "1/3", "2/3", 0.75]], "relaxed_in": "r²SCAN", "starting_structure": "a calculated one from the Alexandria database"}, "ground_state": {"method": "r²SCAN", "program": "our DFT code", "energy_above_hull_meV_per_atom": 34, "magnetic_order": "none"}, "notes_on_the_results": {"notes": ["By Löwdin's projections, In's p orbital along the axis of Vzz holds 0.74 electrons, and the two across it 0.87 each on average. These counts move charge from anions to cations, so they compare only between sites with like neighbours, and to about 0.03 electron. In our tests an imbalance of under 0.2 electron followed the gradient poorly.", "At Zr and Pd, a coarser mesh of k-points may change the gradient by up to a quarter, or by 0.04 × 10²¹ V/m² where it is small.", "The remaining notes are on the crystal's structure and ground state.", "The crystal lies 34 meV per atom above another structure of this formula, one from our own calculations in space group P-62c."]}, "run_times": {"this_property": ["Our DFT code, r²SCAN single point with electric field gradients, 2 runs (6 atoms): 13 s (2,156 k-points) and 22 s (4,046 k-points) on 4 vCPUs (AMD EPYC).", "Our DFT code, r²SCAN single point (6 atoms, 1,089 k-points): 16 s on 4 vCPUs (AMD EPYC).", "Together these used 3.4 vCPU-minutes."]}}